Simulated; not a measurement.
{"formula": "Ag2CuP2O7", "space_group": "C2/c", "property": "lattice thermal conductivity", "of": {"temperature_K": 600}, "method": {"name": "the phonons' Boltzmann equation with three-phonon, four-phonon and isotope scattering but none by spins, and wave-like tunnelling between branches, on forces from r²SCAN", "program": "The DFT code, phono3py 4.13 and FourPhonon 1.3, with our own scripts for the force constants", "known_error": "In our tests near 300 K, some in PBEsol, crystals that were too anharmonic for this method or had imaginary modes came out at 0.3 to 4 times the measured value."}, "notes": ["The crystal is taken as perfectly ordered, and any mixing of its elements on one kind of site, as in a solid solution, would usually lower the conductivity, and greatly if their masses differ widely.", "The forces are those of the antiferromagnetic state that was calculated, at 0 K. Heat that the spins carry is left out, and so is their scattering of phonons. That scattering would lower the lattice's part, above all where the spins are disordered. In our test at 300 K, MnF₂, MnO and MnTe, and NiO and Fe₂O₃ with a U, came out at 0.7 to 1.4 times their measured conductivities, but Cr₂O₃ at 3.4 times.", "An element's sites are numbered in the order in which the structure lists them.", "Wavevectors q are in the reciprocal axes of the conventional cell.", "The remaining notes are on the crystal's structure and ground state.", "r²SCAN can choose the wrong magnetic order, or give one to a crystal that really has none."], "caution": "Some of these results are doubtful; see the notes after them.", "values": {"conductivity_W_per_m_K": null}, "structure": {"cell": {"a": 16.031, "b": 5.438, "c": 8.487, "beta": 119.45}, "sites": [["Ag", "8f", 0.2355, 0.1574, 0.2857], ["Cu", "4a", 0, 0, 0], ["P", "8f", 0.1007, 0.3428, 0.8455], ["O", "4e", 0, 0.5091, 0.25], ["O", "8f", 0.1005, 0.1898, -0.0027], ["O", "8f", 0.1014, 0.1821, 0.6976], ["O", "8f", 0.1802, 0.4711, 0.4181]], "relaxed_in": "r²SCAN", "starting_structure": "a calculated one from the Materials Project"}, "ground_state": {"method": "r²SCAN", "program": "dft", "energy_above_hull_meV_per_atom": 0, "magnetic_order": "antiferromagnetic"}, "notes_on_the_results": {"notes": ["The conductivity isn't settled, since at 600 K the calculated widths of its phonons are on average 35.1% of their frequencies, counting none as over 100%, and we trust this perturbation theory only up to 8%. Without four-phonon scattering, whose calculated rates are unsure once they are so high, the mean width would be 11.7%. The fitted force constants give no imaginary phonon.", "The solution itself came to 0.87 W/(m K), as a mean over directions. That and the figures below may be far off, and count as no values. In our tests, crystals that were too anharmonic mostly came out at 0.4 to 0.9 times their measured conductivities, but CuI at 4 times. The force constants were fitted to the forces in 70 randomly displaced supercells, with Born charges found by perturbation theory with PBEsol+U, on the crystal as relaxed in that, with a U of 7 eV on Cu.", "By direction, the solution came to 0.80 W/(m K) along a, 0.76 along b and 1.05 along c, and its principal values are 0.76, 0.79 and 1.08. The lowest lies along b.", "The heat capacity is 2.72 MJ/(m³ K). In displacements as large as classical thermal motion's, the cubic forces are 20% of the harmonic ones. The strongest bonds set that figure, which says little of a loosely held atom. Over all the modes, most of which carry little heat, the phonons' widths are on average 35.1% of their frequencies, and would be 11.7% without four-phonon scattering. Four-phonon collisions make 53% of the scattering of those that carry the heat.", "Half of the heat is carried by phonons below 147 cm⁻¹, and nine tenths below 876, in a spectrum that reaches 1175 and whose widest gap runs from 624 to 746. Half is carried by free paths of over 0.19 nm, in modes that hold 6.9% of the heat capacity. Half is carried by phonons that are faster than 1.4 km/s, and half by those that live longer than 0.15 ps. These medians follow whichever modes still carry the heat, so more scattering can raise them.", "By frequency, in steps of 200 cm⁻¹ from zero, the shares of the heat are 57, 21, 11, 0, 2 and 8%. By branch, counted from the lowest at each wavevector, the first 6 carry 13, 9, 3, 2, 4 and 1%, and the other 66 together 67%.", "These are the 8 modes with the largest shares of the heat on this mesh of 270 wavevectors, each with its number of equivalent wavevectors, its frequency, speed and lifetime, and their joint share: branch 1 at q = (0, 1/9, 0), ×2, 12 cm⁻¹, 1.7 km/s, 4.2 ps, 2.4%; branch 1 at q = (1/3, 0, −1/5), ×2, 15 cm⁻¹, 3.0 km/s, 1.0 ps, 2.2%; branch 5 at q = (0, 0, 1/5), ×2, 44 cm⁻¹, 4.2 km/s, 0.42 ps, 1.9%; branch 1 at q = (1/3, 0, 0), ×2, 15 cm⁻¹, 2.0 km/s, 1.9 ps, 1.7%; branch 1 at q = (1/3, 1/9, −1/5), ×4, 14 cm⁻¹, 1.6 km/s, 1.4 ps, 1.4%; branch 2 at q = (1/3, 0, 0), ×2, 17 cm⁻¹, 2.2 km/s, 0.91 ps, 1.1%; branch 4 at q = (1/3, 0, −1/5), ×2, 28 cm⁻¹, 2.8 km/s, 0.47 ps, 0.9%; branch 3 at q = (1/3, 1/9, −2/5), ×4, 40 cm⁻¹, 3.1 km/s, 0.30 ps, 0.9%. The modes nearest Γ also stand for the longer waves that the mesh misses, so their shares, and those of the lowest frequencies, depend on the mesh. The four-phonon rates are sampled at random, so the lifetime and share of a mode that is scattered mostly that way can be far off.", "It would be 19% higher without four-phonon scattering, the same with one isotope of each element, and the same by relaxation times, which treat every collision as resisting the flow. Tunnelling between modes gives 91% of it, or 0.80 W/(m K), which is left out of the shares of the heat above. In grains of 100 nm, whose walls scatter every phonon, it is 0.87 W/(m K), or 100% as much. That includes 0.80 W/(m K) of tunnelling, which was calculated again with the walls' scattering added to the modes' widths. Of the heat in those grains, tunnelling aside, half is carried below 148 cm⁻¹ and nine tenths below 877, and the lowest three branches carry 25%. With tunnelling, the conductivity within such a grain is 0.80 W/(m K) along a, 0.76 along b and 1.05 along c. Tunnelling isn't calculated again for the mean values without four-phonon scattering and with one isotope of each element, but is held at 0.80 W/(m K).", "By the fitted force constants, the lowest optical mode at Γ is 25 cm⁻¹, with 56% of its kinetic energy on Ag, 28% on O (15% on O3) and 11% on Cu; and the lowest mode of the waves that double the cell, at q = (0, 0, 1/2), is 13 cm⁻¹, with 75% of its kinetic energy on Ag and 13% on O. Under 40 cm⁻¹ the fit can be off by tens of cm⁻¹, and can hide a weak instability. A mode can be low because its atoms are heavy, so these shares needn't show which atom is held most loosely.", "At 600 K its phonons are strongly damped. Heat then also shifts their frequencies, which is left out, and can change the value by a third or more. The widths and the four-phonon share may be too high, and the conductivity too low, since the crystal has stiff bonds, with phonons up to 1175 cm⁻¹, and where such bonds swing, as in a molecular ion, this method can overstate four-phonon scattering.", "In its harmonic spectrum, by frozen waves, a mode at Γ or on the zone's boundary is too soft, beside the calculation's noise, to be sure of its frequency or that it's real.", "The remaining notes are on the crystal's structure and ground state.", "Without a U, the gap in r²SCAN of a compound with moments on an open d shell can be several times too narrow."]}, "run_times": {"this_property": ["Drawing of randomly displaced supercells: 2 s on 4 vCPUs (AMD EPYC).", "r²SCAN single point, 74 runs (spin-polarised): from 20 s (96 atoms, 3 k-points) to 1.8 min (120 atoms, 2×2×2 k-mesh) on 16 vCPUs (AMD EPYC), summing to 55 min.", "PBEsol+U single point, 4 runs (24 atoms, spin-polarised): from 11 s (36 k-points) to 46 s (192 k-points) on 16 vCPUs, summing to 1.7 min.", "PBEsol+U single point, 2 runs (24 atoms, 24 k-points, spin-polarised, light settings): 15 to 16 s each on 4 vCPUs (AMD EPYC).", "PBEsol+U search for the lowest filling of the orbitals, 2 runs (24 atoms, 10 k-points, spin-polarised, light settings): 18 to 21 s each on 4 vCPUs (AMD EPYC).", "PBEsol+U relaxation, 2 runs (24 atoms, spin-polarised): 17 s (72 k-points, 2 steps) and 36 s (36 k-points, 11 steps) on 16 vCPUs (AMD EPYC).", "PBEsol+U single point with band energies, 3 runs (24 atoms, 120 k-points, spin-polarised): from 27 s (bands at 30 k-points) to 64 s (bands at 199 k-points) on 16 vCPUs (AMD EPYC), summing to 2.1 min.", "PBEsol+U DFPT permittivity and Born charges with their ground state (24 atoms, 72 k-points, further k-points of its own for the field's response, spin-polarised): 2.7 min on 16 vCPUs (AMD EPYC).", "phono3py and FourPhonon, phonon Boltzmann transport with three-phonon scattering and randomly sampled four-phonon processes, after a fit of force constants to given forces (24 atoms, 270 three-phonon q-points): 7.5 min on 16 vCPUs (AMD EPYC).", "Together these used 19 vCPU-hours."]}}